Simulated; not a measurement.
{"formula": "Sr5(BO3)3Br", "space_group": "C222_1", "property": "spin–orbit splittings at the band edges", "method": {"name": "r²SCAN with spin–orbit coupling", "program": "dft", "known_error": "In our tests on 11 semiconductors with no atom heavier than tellurium, r²SCAN's split-off energies were typically 5% under the measured ones (in Carrier and Wei, arXiv:cond-mat/0403409), while its gaps are usually too narrow, and its spin splittings have had only one test against measurement (Sakano et al., arXiv:1205.3005)."}, "notes": ["The bands, and so the gap, were made self-consistent with spin–orbit coupling, with no atom moved.", "Coordinates of k are in the reciprocal axes of the conventional cell.", "The remaining notes are on the crystal's structure and ground state.", "The gap in r²SCAN is typically 20 to 30% too narrow, by our tests."], "values": {"r²SCAN_gap_without_the_coupling_eV": 4.62, "r²SCAN_gap_with_the_coupling_eV": 4.62, "valence_top_at": "zone-boundary point k = (0.5, 0.5, 0)", "conduction_bottom_at": "Γ", "valence_spin_splitting_meV": 0, "valence_spin_splitting_coefficient_α_eV_Å": "under 0.05", "conduction_spin_splitting_meV": 0, "conduction_spin_splitting_coefficient_α_eV_Å": "under 0.05"}, "structure": {"cell": {"a": 10.052, "b": 14.142, "c": 7.584}, "sites": [["Sr", "4a", 0.2423, 0, 0], ["Sr", "4b", 0, 0.3631, 0.25], ["Sr", "4b", 0, 0.6355, 0.25], ["Sr", "8c", 0.1375, 0.1305, 0.4282], ["B", "4a", 0.627, 0, 0], ["B", "8c", 0.1947, 0.2113, 0.0278], ["O", "4a", 0.4887, 0, 0], ["O", "8c", 0.1174, 0.1469, 0.1166], ["O", "8c", 0.1429, 0.2988, 0.986], ["O", "8c", 0.1738, 0.3112, 0.4856], ["O", "8c", 0.1918, 0.498, 0.8399], ["Br", "4b", 0, 0.9378, 0.25]], "relaxed_in": "r²SCAN", "starting_structure": "a calculated one from the Materials Project"}, "ground_state": {"method": "r²SCAN", "program": "dft", "energy_above_hull_meV_per_atom": 10, "magnetic_order": "none"}, "notes_on_the_results": {"notes": ["Without the coupling, neither edge is a threefold level that lies clear of the other bands, so no split-off energy is given.", "Spins at the valence edge: the band's two branches lie within 1 meV of each other. Near the zone-boundary point k = (0.5, 0.5, 0) they have no splitting that is linear in k, or one with a coefficient under 0.05 eV Å. The fit gives about 0.005, which is too small to be resolved here.", "Spins at the conduction edge: the band's two branches lie within 1 meV of each other. Near Γ they have no splitting that is linear in k, or one with a coefficient under 0.05 eV Å."]}, "run_times": {"this_property": ["r²SCAN+SOC single point with band energies (36 atoms, 3×3×3 k-mesh, with a search for the band edges over many further k-points): 3.1 min on 16 vCPUs (AMD EPYC)."]}}